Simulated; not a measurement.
{"formula": "TmOI", "space_group": "P4/nmm", "property": "point defect", "of": {"defect": "Eu on Tm's site"}, "method": {"name": "HSE06 supercell at one k-point, with the atoms held where r²SCAN+rVV10 left them after a search in PBEsol, and corrected for its size", "program": "VASP 6.6.1, with our DFT code for the band gap and the permittivities, and pydefect 0.10.1 for the correction", "known_error": "Levels of a 4f shell weren't checked against measurement, but in r²SCAN Eu's lay 1.1 and 2.9 eV nearer the valence band, in two crystals, than an empirical model of spectra puts them."}, "notes": ["Charges from +2 to −2 were calculated, in a supercell of 48 atoms whose images lie 10.9 Å apart. There, at one mean-value k-point, away from Γ, VASP relaxed 15 defect structures with PBEsol, and then, with r²SCAN+rVV10, the best at each charge that the defect held. A relaxation stops, often at its first step in the second functional, once it is predicted to gain under 4 meV more in the first or 8 meV in the second, and that gain is counted. One that runs out of steps may have up to 50 meV left. The size correction (after Kumagai and Oba) uses a static permittivity of 5.8 to 15.6 by axis.", "Where Eu has a partly filled d or f shell, its levels are less sure, since its structures and spins come from semilocal functionals, and a hybrid too can misplace such a shell. Spin–orbit coupling is left out, though it is strong in the f shell of Eu.", "Each charge's spin was set by Hund's rule. An electron that might trap itself beside it wasn't sought. Only the nearest neighbours are listed, so longer bonds may be left out.", "The remaining notes are on the crystal's structure and ground state.", "Tm is calculated as trivalent, with its 4f electrons held in the core, so their moment and levels are left out. Its PAW file is pslibrary's, regenerated with an added f projector that was set by agreement with VASP.", "Tm's empty 4f level may really lie below the conduction band, and narrow the gap.", "The gap in r²SCAN+rVV10 is usually too narrow, unless a real 4f level lies inside it.", "With spin–orbit coupling a gap in r²SCAN+rVV10 is usually too narrow, so it needn't be nearer the real one than the gap without.", "The ground state's values with spin–orbit coupling are our DFT code's without it, plus the changes that VASP finds in r²SCAN, since our DFT code can't add it with our PAW files that hold 4f electrons in the core."], "caution": "Some of these results are doubtful; see the notes after them.", "values": {"host_band_gap_eV": 4.27, "stable_charges": [0, -1], "transition_levels": [{"charges": "0/-1", "above_valence_band_eV": 2.0, "below_conduction_band_eV": 2.28}]}, "structure": {"origin_choice": 2, "cell": {"a": 3.85, "c": 9.156}, "sites": [["Tm", "2c", 0.25, 0.25, 0.1155], ["O", "2a", 0.75, 0.25, 0], ["I", "2c", 0.25, 0.25, 0.6786]], "relaxed_in": "r²SCAN+rVV10", "starting_structure": "a measured one from the Crystallography Open Database"}, "ground_state": {"method": "r²SCAN+rVV10", "program": "our DFT code", "energy_above_hull_meV_per_atom": 0, "magnetic_order_without_4f_moments": "none"}, "notes_on_the_results": {"notes": ["VASP then ran HSE06 on two of the defect's structures and on the perfect cell, with the atoms held. Those are the states that were stable in r²SCAN or might become so, with any other spin that lay lowest in PBEsol but that neither of the two could hold, and the hybrid hasn't tested any other charge. The valence-band top is the perfect cell's highest level, moved by r²SCAN's step from its k-point to the true top, and the gap of 4.3 eV is HSE06's by our DFT code. These values leave out spin–orbit coupling, which narrows the ground state's gap by 0.22 eV. The 4f electrons of Tm are held in the core, so any band edge, level or trapping that they would bring is left out.", "As the Fermi level rises through the gap, the defect's charge goes from 0 to −1. (0/−1) lies 2.00 eV above the valence-band top and 2.28 eV below the conduction-band bottom. No positive state was found to be stable in the gap.", "Counting from the valence-band top, the study from r²SCAN+rVV10's energies, in the same gap, has (0/−1) at 1.95 eV.", "At a charge of 0, with six unpaired electrons and 99% of the atoms' spin on one Eu, it has 4 O at 2.33 Å and 4 I at 3.29 Å, where Tm had 4 O at 2.20 Å and 4 I at 3.31 Å. At a charge of −1, with seven unpaired electrons and 99% of the atoms' spin on one Eu, it has 4 O at 2.41 Å and 4 I at 3.29 Å, where Tm had 4 O at 2.20 Å and 4 I at 3.31 Å, and lies 0.3 Å off the site.", "HSE06 often makes so wide a gap too narrow, by a few tenths of an eV or, in the widest, by over 2 eV, so levels may lie further from one edge or both than is given, and one just inside the true gap may be missed.", "The remaining notes are on the crystal's structure and ground state.", "Learned potentials relaxed some other structures of this formula and put them higher, and DFT didn't calculate them, so one may still be lower.", "The ground state's band edges weren't searched for again with spin–orbit coupling, so its gap with that may be too wide."]}, "run_times": {"this_property": ["Our DFT code, r²SCAN single point, 2 runs (6 atoms): 8 s (294 k-points) and 10 s (72 k-points) on 4 vCPUs (Intel Xeon).", "Our DFT code, r²SCAN single point with band energies, 3 runs (6 atoms): from 6 s (72 k-points, bands at 13 k-points) to 8 s (72 k-points, bands at 65 k-points) on 4 vCPUs (Intel Xeon), summing to 20 s.", "Our DFT code, HSE06 single point with band energies (6 atoms, 36 k-points, bands at 1 k-point): 10 s on 16 vCPUs (AMD EPYC).", "Our DFT code, r²SCAN DFPT Γ-point phonons, permittivity and Born charges with their ground state (6 atoms, 72 k-points, 480-point k-mesh for the field's response in a reduced basis, 1,536-point k-mesh for the sum of the electric susceptibility): 11 min on 4 vCPUs (Intel Xeon).", "pydefect, finite-size charge corrections, 16 runs: 1 to 3 s each on 4 vCPUs, summing to 34 s.", "Its runs, timed or not, include those on the perfect crystal, and the semilocal search for the defect's structures."]}}